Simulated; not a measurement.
{"formula": "ZnSnP2", "space_group": "I-42d", "property": "the electronic and static permittivities, Born charges and optical vibrations at Γ", "method": {"name": "the dielectric response, starting from the crystal as relaxed in revPBE+D3", "program": "our DFT code", "run_in": "revPBE+D3", "as_run": ["Our DFT code calculated the response to a field and the vibrations at Γ by perturbation theory in revPBE+D3, for the relaxed crystal. The k-mesh may be coarse for the vibrations. It wasn't refined further, since a small error in their forces would change the static permittivity by under 4%."], "by_quantity": ["birefringence: revPBE+D3, of the electrons alone, at long wavelengths; in size", "refractive index: revPBE+D3, of the electrons alone, at long wavelengths"], "in_general": "Perturbation theory gives the electronic permittivity and, except in most magnets, the Born charges. Where it can't take the ground state's functional, another stands in. Harmonic vibrations give the ions' part. Against measurements, r²SCAN's electronic permittivity was typically 5% off (HSE06's 2%), at worst 31% high or 66% low, and the top frequency 3%. Across 120 crystals, r²SCAN's static permittivity was typically 4% off below 20, and 21% above. Our DFT code gives the electrons' response and force constants. A repeat uses VASP. Our own scripts take slopes where runs give only forces or Berry phases, impose symmetry and sum rules, find the modes, and apply Gonze and Lee's formulas.", "caveats": ["In our tests r²SCAN's ε∞ was 7% above measurement in GaAs, but 29% in Cu₂O, whose band edge has d states."]}, "notes": ["Our DFT code calculated the response to a field and the vibrations at Γ by perturbation theory in revPBE+D3, for the relaxed crystal. The k-mesh may be coarse for the vibrations. It wasn't refined further, since a small error in their forces would change the static permittivity by under 4%."], "caution": "Some of these results are doubtful; see the notes after them.", "values": {"electronic_permittivity": 11.59, "static_permittivity": 13.7, "refractive_index": 3.404, "birefringence": 0.002, "lowest_optical_vibration_at_Γ_in_cm⁻¹": 74, "highest_vibration_at_Γ_without_the_longitudinal_shift_in_cm⁻¹": 365, "highest_vibration_at_Γ_with_the_longitudinal_shift_in_cm⁻¹": 366}, "structure": {"cell": {"a": 5.598, "c": 11.234}, "sites": [["Zn", "4a", 0, 0, 0], ["Sn", "4b", 0, 0, 0.5], ["P", "8d", 0.226, 0.25, 0.125]], "relaxed_in": "revPBE+D3", "starting_structure": "a calculated one from the Materials Project"}, "notes_on_the_results": {"notes": ["Electronic permittivity ε∞, with the ions held: 11.59 in the plane of a and b and 11.58 along c, with a mean of 11.59. Well below the gap and above the vibrations, the mean gives a refractive index of 3.404, and the birefringence is 0.002, with the lower index for a field along c. In revPBE+D3, whose gaps are usually too narrow, the least direct gap is only 1.03 eV, so the index and the figures that follow from it may be too large. In our tests r²SCAN's ε∞ was 7% above measurement in GaAs, but 29% in Cu₂O, whose band edge has d states.", "Born charges in e, as means over directions: Zn +1.64, Sn +2.57, P −2.11.", "Static permittivity, with the ions free and the cell held: 13.6 in the plane of a and b and 13.9 along c, with a mean of 13.7. Of the 2.10 that the ions add to the mean, 1.15 comes from the vibration at 326 cm⁻¹ (kinetic energy 75% P and 16% Zn) and 0.69 from that at 327 cm⁻¹ (74% P, 16% Zn and 10% Sn). The polar vibrations' mean frequency, weighted by what each adds and taken over inverse squares, is 328 cm⁻¹. That leaves out those under 326 cm⁻¹, which together add only 0.10.", "Optical vibrations at Γ, without the longitudinal shift, in cm⁻¹: 74* (×2), 95*, 99, 110* (×2), 182* (×2), 208, 311, 312, 326* (×2), 327*, 338* (×2), 341, 343* (×2), 363, 365*. Those marked * are infrared-active. The lowest one's kinetic energy is 46% Sn, 36% Zn and 18% P, and the highest one's 87% P. With the field that a long polar wave brings, the highest frequency in any direction is 366 cm⁻¹."], "on_the_method": {"caveats": ["In revPBE+D3, whose gaps are usually too narrow, the least direct gap is only 1.03 eV, so the index and the figures that follow from it may be too large."]}}, "run_times": {"this_calculation": ["Our DFT code, revPBE+D3 DFPT Γ-point phonons, permittivity and Born charges with their ground state (8 atoms, 147 k-points, 3,072-point non-uniform k-mesh for the field's response in a reduced basis): 3.8 min on 16 vCPUs (AMD EPYC)."]}}